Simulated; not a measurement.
{"formula": "Ba2AgTeO6", "space_group": "I4/m", "property": "magnetic ordering temperature, exchange couplings and magnons", "method": {"name": "r²SCAN fit to collinear orders' energies, with a classical Monte Carlo", "program": "The DFT code and UppASD 6.0.2", "known_error": "Our tests had too few crystals with such spins to give its error."}, "notes": ["These values belong to the calculated collinear order, which may well not be the real one, and another order would have others.", "The couplings are from the energies of collinear orders, with the relaxed crystal held. 14 runs were made, in cells of up to 40 atoms. The k-meshes have 32 to 75 points.", "The Curie–Weiss temperature is much rougher than an ordering temperature, and can have the wrong sign where couplings compete.", "A coupling's neighbours are the number of such pairs that an atom of its first site has, on average.", "With the same couplings, quantum spins S would have mean-field and Curie–Weiss temperatures (S + 1)/S times as large as these classical ones.", "The values leave out spin–orbit coupling.", "The remaining notes are on the crystal's structure and ground state.", "r²SCAN can choose the wrong magnetic order, or give one to a crystal that really has none."], "caution": "Some of these results are doubtful; see the notes after them.", "structure": {"cell": {"a": 5.741, "c": 8.952}, "sites": [["Ag", "2a", 0, 0, 0], ["Ba", "4d", 0, 0.5, 0.25], ["Te", "2b", 0, 0, 0.5], ["O", "4e", 0, 0, 0.2858], ["O", "8h", 0.2197, 0.3081, 0]], "relaxed_in": "r²SCAN", "starting_structure": "a calculated one, made by putting other elements into a structure from the Materials Project or the Crystallography Open Database and relaxing it with the learned potential PET-OMat"}, "values": {"neel_temperature_K": null, "mean_field_temperature_K": null, "curie_weiss_temperature_K": -47, "model_keeps_the_order": null, "magnon_bandwidth_meV": null, "mean_spins_with_what_they_induce_μB": {"Ag": 1.0}, "chief_couplings": [{"pair": "Ag–Ag", "distance_Å": 5.74, "neighbours": 4, "spins": "half opposed", "J_meV": -1.81}, {"pair": "Ag–Ag", "distance_Å": 6.04, "neighbours": 8, "spins": "half opposed", "J_meV": 0.73}, {"pair": "Ag–Ag", "distance_Å": 8.12, "neighbours": 4, "spins": "opposed", "J_meV": -2.68}]}, "ground_state": {"method": "r²SCAN", "program": "dft", "energy_above_hull_meV_per_atom": 0, "magnetic_order": "antiferromagnetic"}, "notes_on_the_results": {"notes": ["They are fitted to E = −Σ J e·e over pairs of unit vectors, so a positive J favours parallel spins. There are 4 couplings, out to 9.0 Å, which take in those of longer bonds. Of the couplings, 1 is too small to tell from none, and taken as none. The fit misses the energies by 0.34 meV per spin, where those energies span 18 meV per spin. So large a misfit could hide weak couplings that matter, so the results are rough. Divalent silver is like divalent copper, for which KCuF₃ came out over four times too warm, and it has hardly been tested here.", "All of one atom's couplings add up to: Ag +10.7 meV. In such a sum each counts as positive where it favours this order. In the model, parallel spins lie 11 meV per spin above this order, with the structure held.", "Cooled in UppASD, the model ends in a spiral or canted state, 0.14 meV per spin below this order. That gain is 2.6% of the cooled state's energy. In that state the Ag–Ag pairs at 6.04 Å that are opposed in this order have a mean cosine of +0.05, and the Ag–Ag pairs at 6.04 Å that are parallel in this order have a mean cosine of +0.12. The gain is under twice what the fit misses its own energies by, so it doesn't show which state is really lower.", "In a classical Monte Carlo (UppASD) the cooled state orders at 21 K, against 43 K in mean field. Since that state isn't the collinear order that was calculated, neither of its temperatures is given as a value. The order's stiffness depends on distant couplings, which stand in for all longer ones, so the Monte Carlo's figure is rough.", "The remaining notes are on the crystal's structure and ground state.", "Without a U, the gap in r²SCAN of a compound with moments on an open d shell can be several times too narrow."]}, "run_times": {"this_property": ["r²SCAN single point, 12 runs (spin-polarised): from 10 s (20 atoms, 72 k-points) to 30 s (40 atoms, 36 k-points) on 16 vCPUs (AMD EPYC), summing to 3.6 min.", "r²SCAN single point, 2 runs (20 atoms, 64 k-points, spin-polarised): 26 s each on 4 vCPUs (AMD EPYC).", "UppASD, classical Heisenberg Monte Carlo temperature scan with the model's ground state (2 spins and 16 couplings per cell, supercells of some thousands of spins): 52 s on 16 vCPUs (AMD EPYC).", "Together these used 75 vCPU-minutes."]}}